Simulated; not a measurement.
{"formula": "C12H11N5O6S", "space_group": "P-1", "property": "electric field gradients and quadrupole couplings", "method": {"name": "r²SCAN+rVV10", "program": "dft", "known_error": "In our tests on 74 crystals, 83 quadrupole couplings of various elements lay typically 10% from the measured ones, and within 25% four times in five, though small ones can be far off."}, "notes": ["The gradients are for atoms at rest. Vzz is the tensor's principal value of largest size. A coupling is the size of eQVzz/h, for the isotope's tabulated quadrupole moment Q (Stone, IAEA, INDC(NDS)-0833, 2021). A site's number counts its element's sites in the structure's order.", "Our tests had no ²H, and no ¹⁴N in a molecule. Where water or a CH₃, NH₃ or NH₄ group turns, a measured coupling is an average, and can be far smaller.", "The remaining notes are on the crystal's structure and ground state.", "In a crystal of molecules, the gap in r²SCAN+rVV10 was typically 35 to 45% narrower than by G₀W₀ in our tests."], "caution": "Some of these results are doubtful; see the notes after them.", "values": {"sites": {"C1": {"Vzz_1e21_V_per_m2": 2.28, "asymmetry": 0.86}, "C2": {"Vzz_1e21_V_per_m2": 3.96, "asymmetry": 0.2}, "C3": {"Vzz_1e21_V_per_m2": -2.66, "asymmetry": 0.8}, "C4": {"Vzz_1e21_V_per_m2": -2.0, "asymmetry": 0.18}, "C5": {"Vzz_1e21_V_per_m2": 3.4, "asymmetry": 0.1}, "C6": {"Vzz_1e21_V_per_m2": 3.38, "asymmetry": 0.34}, "C7": {"Vzz_1e21_V_per_m2": 3.37, "asymmetry": 0.35}, "C8": {"Vzz_1e21_V_per_m2": 5.19, "asymmetry": 0.14}, "C9": {"Vzz_1e21_V_per_m2": -2.91, "asymmetry": 0.6}, "C10": {"Vzz_1e21_V_per_m2": 2.0, "asymmetry": 0.52}, "C11": {"Vzz_1e21_V_per_m2": 4.04, "asymmetry": 0.55}, "C12": {"Vzz_1e21_V_per_m2": 1.35, "asymmetry": 0.64}, "H1": {"Vzz_1e21_V_per_m2": 2.66, "asymmetry": 0.22, "isotope": "2H", "quadrupole_coupling_size_MHz": 0.184, "highest_NQR_line_MHz": 0.148}, "H2": {"Vzz_1e21_V_per_m2": 2.74, "asymmetry": 0.03, "isotope": "2H", "quadrupole_coupling_size_MHz": 0.19, "highest_NQR_line_MHz": 0.144}, "H3": {"Vzz_1e21_V_per_m2": 2.82, "asymmetry": 0.08, "isotope": "2H", "quadrupole_coupling_size_MHz": 0.195, "highest_NQR_line_MHz": 0.15}, "H4": {"Vzz_1e21_V_per_m2": 2.82, "asymmetry": 0.04, "isotope": "2H", "quadrupole_coupling_size_MHz": 0.195, "highest_NQR_line_MHz": 0.148}, "H5": {"Vzz_1e21_V_per_m2": 2.77, "asymmetry": 0.04, "isotope": "2H", "quadrupole_coupling_size_MHz": 0.191, "highest_NQR_line_MHz": 0.145}, "H6": {"Vzz_1e21_V_per_m2": 2.75, "asymmetry": 0.09, "isotope": "2H", "quadrupole_coupling_size_MHz": 0.19, "highest_NQR_line_MHz": 0.147}, "H7": {"Vzz_1e21_V_per_m2": 2.25, "asymmetry": 0.27, "isotope": "2H", "quadrupole_coupling_size_MHz": 0.156, "highest_NQR_line_MHz": 0.127}, "H8": {"Vzz_1e21_V_per_m2": 2.9, "asymmetry": 0.05, "isotope": "2H", "quadrupole_coupling_size_MHz": 0.2, "highest_NQR_line_MHz": 0.153}, "H9": {"Vzz_1e21_V_per_m2": 2.82, "asymmetry": 0.05, "isotope": "2H", "quadrupole_coupling_size_MHz": 0.195, "highest_NQR_line_MHz": 0.149}, "H10": {"Vzz_1e21_V_per_m2": 2.86, "asymmetry": 0.1, "isotope": "2H", "quadrupole_coupling_size_MHz": 0.197, "highest_NQR_line_MHz": 0.153}, "H11": {"Vzz_1e21_V_per_m2": 2.7, "asymmetry": 0.08, "isotope": "2H", "quadrupole_coupling_size_MHz": 0.187, "highest_NQR_line_MHz": 0.144}, "O1": {"Vzz_1e21_V_per_m2": -14.4, "asymmetry": 0.33, "isotope": "17O", "quadrupole_coupling_size_MHz": 8.9, "highest_NQR_line_MHz": 2.61}, "O2": {"Vzz_1e21_V_per_m2": -22.1, "asymmetry": 0.63, "isotope": "17O", "quadrupole_coupling_size_MHz": 13.7, "highest_NQR_line_MHz": 3.85}, "O3": {"Vzz_1e21_V_per_m2": 16.2, "asymmetry": 0.49, "isotope": "17O", "quadrupole_coupling_size_MHz": 10.0, "highest_NQR_line_MHz": 2.88}, "O4": {"Vzz_1e21_V_per_m2": -21.7, "asymmetry": 0.71, "isotope": "17O", "quadrupole_coupling_size_MHz": 13.4, "highest_NQR_line_MHz": 3.73}, "O5": {"Vzz_1e21_V_per_m2": 12.1, "asymmetry": 0.07, "isotope": "17O", "quadrupole_coupling_size_MHz": 7.47, "highest_NQR_line_MHz": 2.24}, "O6": {"Vzz_1e21_V_per_m2": 11.5, "asymmetry": 0.09, "isotope": "17O", "quadrupole_coupling_size_MHz": 7.12, "highest_NQR_line_MHz": 2.13}, "N1": {"Vzz_1e21_V_per_m2": -8.3, "asymmetry": 0.57, "Vzz_axis": "at 74° to the line to its nearest atom, an H", "isotope": "14N", "quadrupole_coupling_size_MHz": 4.1, "highest_NQR_line_MHz": 3.66}, "N2": {"Vzz_1e21_V_per_m2": -2.13, "asymmetry": 0.28, "Vzz_axis": "at 61° to its shortest bond (to O)", "isotope": "14N", "quadrupole_coupling_size_MHz": 1.05, "highest_NQR_line_MHz": 0.862}, "N3": {"Vzz_1e21_V_per_m2": -6.97, "asymmetry": 0.44, "Vzz_axis": "at 58° to its shortest bond (to C)", "isotope": "14N", "quadrupole_coupling_size_MHz": 3.44, "highest_NQR_line_MHz": 2.96}, "N4": {"Vzz_1e21_V_per_m2": -6.74, "asymmetry": 0.68, "Vzz_axis": "at 90° to the line to its nearest atom, an H", "isotope": "14N", "quadrupole_coupling_size_MHz": 3.33, "highest_NQR_line_MHz": 3.07}, "N5": {"Vzz_1e21_V_per_m2": -7.12, "asymmetry": 0.25, "Vzz_axis": "at 55° to its shortest bond (to C)", "isotope": "14N", "quadrupole_coupling_size_MHz": 3.52, "highest_NQR_line_MHz": 2.86}, "S": {"Vzz_1e21_V_per_m2": 4.85, "asymmetry": 0.46, "isotope": "33S", "quadrupole_coupling_size_MHz": 8.14, "highest_NQR_line_MHz": 4.21}}}, "structure": {"cell": {"a": 5.336, "b": 11.292, "c": 11.731, "alpha": 79.46, "beta": 79.95, "gamma": 77.11}, "sites": [["C", "2i", -0.0076, 0.4403, 0.1624], ["C", "2i", 0.0508, 0.6364, 0.4266], ["C", "2i", 0.0626, 0.1807, 0.4333], ["C", "2i", 0.1348, 0.7171, 0.5909], ["C", "2i", 0.1446, 0.2619, 0.5957], ["C", "2i", 0.1886, 0.6268, 0.5191], ["C", "2i", 0.1991, 0.1697, 0.5264], ["C", "2i", 0.2877, -0.0066, 0.864], ["C", "2i", 0.3179, 0.1733, 0.9342], ["C", "2i", 0.3208, 0.3457, 0.0078], ["C", "2i", 0.3503, 0.7139, 0.1331], ["C", "2i", 0.4537, 0.8133, 0.1418], ["H", "2i", 0.0561, 0.7235, 0.8735], ["H", "2i", 0.0956, 0.5642, 0.3728], ["H", "2i", 0.1655, 0.9257, 0.8915], ["H", "2i", 0.2565, 0.2554, 0.6662], ["H", "2i", 0.1718, 0.6961, 0.187], ["H", "2i", 0.2675, 0.0361, 0.7739], ["H", "2i", 0.3087, 0.5046, 0.0723], ["H", "2i", 0.3376, 0.5471, 0.5387], ["H", "2i", 0.3518, 0.0901, 0.5412], ["H", "2i", 0.3595, 0.8768, 0.2022], ["H", "2i", 0.4902, 0.9515, 0.8706], ["O", "2i", 0.0728, 0.475, 0.7807], ["O", "2i", 0.1051, 0.1053, 0.2594], ["O", "2i", 0.1914, 0.0827, 0.9423], ["O", "2i", 0.2557, 0.9819, 0.4062], ["O", "2i", 0.41, 0.8008, 0.7164], ["O", "2i", 0.4645, 0.4146, 0.3191], ["N", "2i", 0.1454, 0.6532, 0.8257], ["N", "2i", 0.1449, 0.0826, 0.3613], ["N", "2i", 0.2059, 0.2526, 0.0084], ["N", "2i", 0.2113, 0.4322, 0.0803], ["N", "2i", 0.4584, 0.6339, 0.0594], ["S", "2i", 0.3364, 0.6897, 0.7037]], "relaxed_in": "r²SCAN+rVV10", "starting_structure": "a measured one from the Crystallography Open Database"}, "ground_state": {"method": "r²SCAN+rVV10", "program": "dft", "energy_above_hull_meV_per_atom": 326, "magnetic_order": "none"}, "notes_on_the_results": {"notes": ["By Löwdin's projections, N1's p orbital along the axis of Vzz holds 1.68 electrons, and the two across it 1.27 each on average; N3's p orbital along the axis of Vzz holds 1.56 electrons, and the two across it 1.21 each on average; N5's p orbital along the axis of Vzz holds 1.55 electrons, and the two across it 1.20 each on average. These counts move charge from anions to cations, so they compare only between sites with like neighbours, and to about 0.03 electron. In our tests such counts followed large changes of a gradient, but not always those of about 10%.", "Where the asymmetry is near 1, Vzz's sign and axis say little.", "The remaining notes are on the crystal's structure and ground state.", "Its volume ends 7% smaller than in the measured structure from which it began. The calculation leaves out thermal and zero-point expansion."]}, "run_times": {"this_property": ["r²SCAN+rVV10 single point with electric field gradients (70 atoms, 72 k-points): 33 s on 16 vCPUs (AMD EPYC).", "r²SCAN+rVV10 single point (70 atoms, 72 k-points): 67 s on 16 vCPUs (Intel Xeon).", "Together these used 27 vCPU-minutes."]}}